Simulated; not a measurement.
{"formula": "BaMgSiO4", "space_group": "P6_3", "property": "Seebeck coefficient against doping and temperature", "of": {"carriers": "electrons"}, "method": {"name": "Boltzmann equation at a constant relaxation time, on r²SCAN's bands with spin–orbit coupling", "program": "The DFT code and BoltzTraP2 26.3.1", "known_error": "In our only tests with gaps over 1 eV in r²SCAN, on three oxides and TiCoSb, whose gaps reach 2.2 eV, it fell short of all 14 measured coefficients, typically by a third. Our checks add no k-points between the lines that a note describes, so a value can occasionally be off by several times what they show, above all where many bands cross near an edge, as in a supercell."}, "notes": ["Each mass is that of one parabolic band with as many electrons and the same conductivity or Seebeck coefficient.", "The values without an axis are for grains of all orientations side by side.", "While one sign of carrier conducts, the coefficient depends on how the relaxation time changes with energy, and not on its length. The second set of values has scattering in proportion to the density of states, which in doped crystals missed measurements by more, nearly always falling short, and sometimes had the wrong sign.", "The highest power factor is sought among the dopings of 10¹⁷ to 10²¹ per cm³ that give the coefficient the carriers' own sign, and leave the Fermi level within 0.5 eV of the gap.", "Doping only moves the Fermi level in the static crystal's bands, which is crude at 10²¹ per cm³. Phonon drag and polarons are left out, and whether the crystal can be so doped or so heated isn't calculated.", "The remaining notes are on the crystal's structure and ground state.", "The gap in r²SCAN is typically 20 to 30% too narrow, by our tests."], "caution": "Some of these results are doubtful; see the notes after them.", "values": {"net_doping_per_cm3": [1e+18, 1e+19, 1e+20, 1e+21], "seebeck_coefficient_microvolt_per_K": {"300 K": [-396, -208, -71, null], "600 K": [-494, -299, -127, null], "900 K": [-548, -351, -167, null]}, "seebeck_coefficient_with_scattering_by_density_of_states_microvolt_per_K": {"300 K": [-344, -160, -49, null], "600 K": [-441, -249, -93, null], "900 K": [-498, -303, -128, null]}, "seebeck_coefficient_by_axis_microvolt_per_K": {"a": {"300 K": [-394, -207, -73, null], "600 K": [-494, -300, -130, null], "900 K": [-550, -354, -170, null]}, "c": {"300 K": [-400, -210, -68, null], "600 K": [-491, -296, -121, null], "900 K": [-543, -346, -161, null]}}, "conductivity_over_relaxation_time_1e18_per_ohm_m_s": {"300 K": [0.057, 0.56, 5.3, null], "600 K": [0.055, 0.54, 5.3, null], "900 K": [0.054, 0.54, 5.3, null]}, "conductivity_over_relaxation_time_by_axis_1e18_per_ohm_m_s": {"a": {"300 K": [0.058, 0.57, 5.4, null], "600 K": [0.056, 0.55, 5.5, null], "900 K": [0.055, 0.55, 5.5, null]}, "c": {"300 K": [0.055, 0.54, 5.2, null], "600 K": [0.053, 0.52, 5.0, null], "900 K": [0.051, 0.51, 4.9, null]}}, "fermi_level_above_the_conduction_band_bottom_eV": {"300 K": [-0.05, 0.02, 0.15, null], "600 K": [-0.16, -0.04, 0.14, null], "900 K": [-0.3, -0.11, 0.11, null]}, "conductivity_mass_in_electron_masses": {"300 K": [0.49, 0.5, 0.53, null], "600 K": [0.52, 0.52, 0.53, null], "900 K": [0.53, 0.53, 0.53, null]}, "seebeck_mass_in_electron_masses": {"300 K": [0.47, 0.48, 0.53, null], "600 K": [0.5, 0.5, 0.52, null], "900 K": [0.51, 0.51, 0.51, null]}, "highest_power_factor_over_relaxation_time_1e10_W_per_m_K2_s": {"300 K": 2.9, "600 K": 8.6, "900 K": 15}, "doping_at_that_power_factor_per_cm3": {"300 K": 4e+19, "600 K": 1e+20, "900 K": 1e+20}, "seebeck_coefficient_at_that_power_factor_microvolt_per_K": {"300 K": -116, "600 K": -127, "900 K": -140}, "gap_of_these_bands_eV": 4.85}, "structure": {"cell": {"a": 9.128, "c": 8.757}, "sites": [["Ba", "2a", 0, 0, 0], ["Ba", "2b", "1/3", "2/3", 0.0172], ["Ba", "2b", "1/3", "2/3", 0.5247], ["Mg", "6c", 0.0124, 0.3317, 0.2132], ["Si", "6c", 0.0116, 0.3398, 0.8179], ["O", "6c", 0.0619, 0.3498, 0.9982], ["O", "6c", 0.0908, 0.236, 0.7326], ["O", "6c", 0.0939, 0.5343, 0.7568], ["O", "6c", 0.194, 0.7632, 0.3005]], "relaxed_in": "r²SCAN", "starting_structure": "a calculated one from the Materials Project"}, "ground_state": {"method": "r²SCAN", "program": "dft", "energy_above_hull_meV_per_atom": 22, "magnetic_order": "none"}, "notes_on_the_results": {"notes": ["The bands have a gap of 4.85 eV, against a gap of 4.85 eV without spin–orbit coupling.", "Within 0.3 eV of their bottom, the conduction bands have minima at Γ (one valley).", "The sums count the calculated bands' states within 1.2 eV of the band edges, with BoltzTraP2's limit on the Fermi function's argument (fd._FD_XMAX) set to 60. For the second set, our script finds the mean squared velocity at each energy in bins of 0.005 meV, on up to eight randomly shifted k-meshes.", "BoltzTraP2 interpolated the bands from 55 k-points that symmetry leaves distinct, and misses further points near the edges by about 2 meV. The crystal's lattice planes lie up to 8.8 Å apart, so each k-point near a band edge was put on a line of 20 across the zone, at right angles to those planes. As a check, the sums were repeated with lines of half as many, and with a Fourier series that is smoother from one line to the next, each time with other random shifts. That changes the given tables of Seebeck coefficients and conductivities by 4% or less, with a coefficient's size taken as at least 86 μV/K and at most 500.", "A null Seebeck coefficient at one doping is where the Fermi level would lie over 0.5 eV beyond the gap, which wasn't calculated."]}, "run_times": {"this_property": ["r²SCAN+SOC single point with band energies, 2 runs (42 atoms, 3×3×3 k-mesh): 57 s (bands at 12 k-points) and 1.9 min (bands at 38 k-points) on 16 vCPUs (AMD EPYC).", "r²SCAN+SOC single point with band energies (42 atoms, 3×3×3 k-mesh, bands at 43 k-points): 92 s on 16 vCPUs (Intel Xeon).", "BoltzTraP2, band interpolation and Boltzmann transport, 3 runs (42 atoms, 56 bands): from 48 s (30 irreducible k-points) to 61 s (55 irreducible k-points) on 4 vCPUs (Intel Xeon), summing to 2.7 min.", "BoltzTraP2, band interpolation and search for valleys (42 atoms, 56 bands, 18 irreducible k-points): 3 s on 4 vCPUs (Intel Xeon).", "Together these used 81 vCPU-minutes."]}}